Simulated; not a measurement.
{"formula": "Rb2OSeCl4", "space_group": "Cmcm", "property": "band gap", "method": {"name": "HSE06, without phonons or spin–orbit coupling, but for the values that name the coupling", "program": "dft", "known_error": "In our tests on 150 semiconductors to which it gave 1 to 4 eV, HSE06 missed the measured gap by 0.3 eV on average, and was up to about 1 eV too narrow in ionic ones."}, "notes": ["HSE06's band edges were sought on its k-mesh, at points where the ground state's bands lie at or near their edges, and where its own levels pointed to a narrower gap. So a place that symmetry doesn't fix is usually taken from those bands, and is only rough.", "Coordinates of k are in the reciprocal axes of the conventional cell."], "values": {"band_gap_eV": 3.99, "gap_type": "indirect", "valence_top_at": "zone-boundary point k = (0.5, 0.5, 0)", "conduction_bottom_at": "Γ", "least_direct_gap_eV": 4.15, "least_direct_gap_at": "near k = (0.43, 0.01, 0)", "band_gap_with_spin_orbit_eV": 3.95}, "structure": {"cell": {"a": 7.279, "b": 15.003, "c": 8.164}, "sites": [["Rb", "4c", 0, 0.033, 0.25], ["Rb", "4c", 0, 0.7314, 0.25], ["O", "4c", 0, 0.2489, 0.25], ["Se", "4c", 0, 0.3558, 0.25], ["Cl", "16h", 0.2442, 0.3774, 0.0369]], "relaxed_in": "r²SCAN+rVV10", "starting_structure": "a calculated one, made by putting other elements into a structure from the Materials Project or the Crystallography Open Database and relaxing it with the learned potential PET-OMat"}, "ground_state": {"method": "r²SCAN+rVV10", "program": "dft", "energy_above_hull_meV_per_atom": 20, "band_gap_eV": 3.29, "magnetic_order": "none"}, "notes_on_the_results": {"notes": ["The gap with spin–orbit coupling is HSE06's, less the 0.04 eV that the coupling takes from the gap in r²SCAN on this structure."]}, "run_times": {"this_property": ["HSE06 single point with band energies (16 atoms, 3×3×3 k-mesh, bands at 7 k-points): 23 s on 16 vCPUs (AMD EPYC).", "r²SCAN single point, 2 runs (16 atoms): 11 s (24 k-points) and 25 s (90 k-points) on 4 vCPUs.", "r²SCAN single point with band energies (16 atoms, 24 k-points, bands at 52 k-points): 10 s on 16 vCPUs (AMD EPYC).", "r²SCAN single point with band energies, 3 runs (16 atoms, 24 k-points): from 13 s (bands at 11 k-points) to 18 s (bands at 27 k-points) on 4 vCPUs (AMD EPYC), summing to 44 s.", "r²SCAN+SOC single point with band energies (16 atoms, 24 k-points, with a search for the band edges over many further k-points): 17 s on 16 vCPUs (AMD EPYC).", "Together these used 19 vCPU-minutes.", "Of these, the runs added for a study of the band edges with spin–orbit coupling (methods run: r²SCAN, r²SCAN+SOC) used 13 vCPU-minutes.", "A calculation may also rest on runs that weren't added for it."]}}